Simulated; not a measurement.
{"formula": "Ti6Mn5Ru", "space_group": "Immm", "property": "orbital make-up of the electronic states", "method": {"name": "r²SCAN, with Löwdin's projections of the states", "program": "our DFT code", "known_error": "In our tests on 61 crystals, our DFT code and VASP agreed within 0.05 eV on a centre and 1 point on a share nine times in ten, but another choice of orbitals often changes a share by 10 to 60% of itself, and typically moves a centre by 0.1 eV, or by 0.3 for an early metal's d and 0.7 for a metal's p."}, "notes": ["Our DFT code projects the states on free atoms' orbitals, made orthogonal by Löwdin's method, and our own script averages over energy, so counts and shares are approximate.", "A shell's centre is the mean energy of the middle 80% of its filled states, over all its element's atoms, and its marks are the means around their 10% and 90% points. Its count includes its share of the bonds, so a formally empty shell has one too.", "Energies are from the Fermi level, and states are counted down to −12 eV, or −17 for Ti 3d. A shell may have gaps between its marks, so its centre is a mean and needn't be a level. Weight in a distant band can pull a mark far out, and the centre too.", "Densities of states are of both spins, and are converged to about 5%, except beside narrow peaks and in dips. Those at the Fermi level are averaged over about 0.1 eV, so beside a steep edge they take in its tail.", "The rest of the states lies in shells that aren't named, such as most elements' outer s, or in no orbital, as between the atoms. Most metals' empty p shells aren't projected on, so their neighbours' counts and shares take in part of that weight.", "The remaining notes are on the crystal's structure and ground state.", "r²SCAN can give a metal moments that are too large, or that the real one lacks, and can choose the wrong order."], "structure": {"cell": {"a": 4.275, "b": 6.084, "c": 12.891}, "sites": [["Ti", "4g", 0, 0.2499, 0], ["Ti", "8l", 0, 0.2499, 0.3335], ["Mn", "2b", 0, 0.5, 0.5], ["Mn", "4i", 0, 0, 0.1663], ["Mn", "4j", 0.5, 0, 0.3293], ["Ru", "2c", 0.5, 0.5, 0]], "relaxed_in": "r²SCAN", "starting_structure": "a calculated one from the Alexandria database"}, "values": {"filled_shells": {"Ti 3d": {"electrons_per_atom": 2.9, "centre_eV": -1.85, "lower_mark_eV": -3.6, "upper_mark_eV": -0.4}, "Mn 3d": {"electrons_per_atom": 5.9, "centre_eV": -1.94, "lower_mark_eV": -3.2, "upper_mark_eV": -0.5}, "Ru 4d": {"electrons_per_atom": 7.4, "centre_eV": -2.84, "lower_mark_eV": -3.9, "upper_mark_eV": -1.4}}, "states_at_the_fermi_level_per_eV_per_atom": 0.78, "mean_states_per_eV_per_atom_in_ranges_from_the_fermi_level": {"−1.5 to 0 eV": 1.11, "−0.3 to 0 eV": 0.89, "0 to 0.3 eV": 0.73, "0 to 1.5 eV": 0.78}, "shares_at_the_fermi_level_percent": {"Mn 3d": 47, "Ti 3d": 35, "Ru 4d": 2, "the rest": 15}, "states_at_the_fermi_level_per_eV_per_atom_of_its_element": {"Ti 3d": 0.54, "Mn 3d": 0.89, "Ru 4d": 0.21}}, "ground_state": {"method": "r²SCAN", "program": "our DFT code", "energy_above_hull_meV_per_atom": 3, "magnetic_order": "ferrimagnetic"}, "notes_on_the_results": {"notes": ["Within 1.5 eV of the Fermi level the density of states, per eV and atom and averaged over about 0.1 eV, is highest (1.49) at the lower end of that range. Within 1.5 eV of the Fermi level it is lowest (0.64) at +0.55 eV."]}, "run_times": {"this_property": ["Our DFT code, r²SCAN single point with density of states (12 atoms, 9×9×9 k-mesh, 16×16×16 k-mesh for the density of states, spin-polarised): 2.6 min on 16 vCPUs (AMD EPYC)."]}}